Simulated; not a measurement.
{"material": "amorphous In₆₂Sn₃₈ oxide", "family": "amorphous oxide semiconductors", "design": {"base": "Sn", "second": "In", "second_percent": 62, "third": null, "third_percent": 0, "fourth": null, "fourth_percent": 0}, "nominal_atomic_percent": {"In": 23.05, "O": 62.83, "Sn": 14.13}, "method": "One cell of this glass, which learned potentials quenched from the melt and DFT then relaxed. One cell's values scatter about the glass's. Springs kept the hot anions from pairing. So fast a quench leaves more disorder than a real glass has, and the composition may really crystallise or unmix. VASP then calculated the cells in r²SCAN+rVV10 at one k-point, without spin. A cell counts as relaxed if no force is over 0.15 eV/Å. A learned potential proposes how the ions follow a strain or a field, and directions in which it slides are pinned. That can leave one cell's modulus a fifth too high. The moduli are Voigt's averages, an upper bound. Neighbours are counted within 1.32 times the cation's usual distance to its three nearest anions, and their means are over the cations. The mean bond length averages each kind of bond's median. The formation energy is from the elements' crystals and molecules, whose runs had their own cutoff and k-meshes, with no correction. The electrons' responses are plain r²SCAN's. ε∞ is from our DFT code, by perturbation theory on a 3×3×3 mesh, with the cells as VASP had relaxed them. The ions' part of κ is VASP's, with Born charges from a finite field at one k-point. The spectrum is VASP's, of independent electrons on a 3×3×3 mesh, with the empty bands raised by HSE06's shift. Tauc's line is fitted where α is 30,000 to 200,000 per cm, and no gap is given where it ends well below the cells' lowest transitions. The index is at 633 nm, from our DFT code's ε∞, with that spectrum's dispersion.", "check_against_measurements": {"summary": "Against measurements on dense films and bulk glasses of oxides and oxynitrides, this method's mean error, and its root-mean-square error in a change, were: density 1% low and 5% (45 cases); Young's modulus 18% low and 21% (29 cases); index 1% high and 3% (34 cases); dielectric constant κ 3% low and 37% (76 cases); Tauc gap 13% low and 23% (31 cases, and 1 with no value). Over amorphous materials of all sorts, they were 1% high and 2% for 50 bond lengths, and 1% high and 13% for 53 coordination numbers. No formation energy or thermal conductivity was compared. Those cases had ε∞ from VASP's finite field at one k-point, so the index and κ with our DFT code's ε∞ haven't been compared with measurements.", "properties": {"density": {"bar": "met", "least_change_taken_as_resolved": "12%"}, "Young's modulus": {"bar": "missed, with an error in a change of 21% (23% among films), against a bar of 11% and 64% for predicting no change", "least_change_taken_as_resolved": "26%"}, "refractive index": {"bar": "missed, with an error in a change of 4.1% among films, against a bar of 3.5% and 19% for predicting no change", "least_change_taken_as_resolved": "7%"}, "dielectric constant κ": {"bar": "missed, with an error in a change of 37% (45% among films), against a bar of 15% and 90% for predicting no change", "least_change_taken_as_resolved": "57%"}, "mean bond length": {"bar": "missed, with an error in a change of 2.7% among films, against a bar of 2% and 22% for predicting no change", "least_change_taken_as_resolved": "4%"}, "mean coordination number": {"bar": "missed, with an error in a change of 13% (15% among films), against a bar of 10% and 69% for predicting no change", "least_change_taken_as_resolved": "17%"}}}, "atoms_in_the_cell": {"In": 24, "O": 64, "Sn": 14}, "density_g_per_cm3": 6.903, "youngs_modulus_gpa": 129.512, "mean_coordination": 5.737, "mean_bond_length_angstrom": 2.125, "formation_energy_ev_per_atom": -1.789, "static_dielectric_constant": 15.916, "refractive_index": 2.186, "bulk_modulus_gpa": 128.614, "shear_modulus_gpa": 48.61, "electronic_dielectric_constant": 4.493, "hse06_gap_between_levels_at_gamma_ev": 2.257, "failures": [], "structure_from_the_learned_potential": {"cubic_cell_side_angstrom": 10.95, "positions_angstrom": {"In": [[0.914, 0.486, 2.467], [7.528, 8.541, 10.346], [10.713, 8.832, 8.353], [10.917, 10.228, 5.484], [0.208, 6.488, 4.104], [9.218, 5.556, 9.602], [6.823, 3.389, 2.931], [10.118, 0.249, 10.444], [4.937, 4.357, 10.443], [1.349, 5.723, 9.508], [6.677, 1.231, 10.716], [1.857, 2.84, 10.609], [9.669, 2.491, 8.454], [4.64, 1.064, 5.092], [5.758, 6.468, 2.174], [0.576, 8.407, 0.891], [2.403, 5.463, 1.677], [3.926, 3.885, 7.542], [9.36, 2.24, 4.554], [10.486, 5.167, 6.864], [1.802, 1.171, 7.469], [8.762, 9.825, 2.71], [3.984, 5.459, 4.591], [2.728, 10.729, 10.673]], "O": [[6.513, 5.357, 6.603], [10.634, 6.715, 8.473], [4.791, 0.389, 0.849], [3.058, 1.89, 3.839], [4.302, 10.044, 4.113], [5.673, 1.625, 3.272], [2.508, 7.186, 8.582], [4.574, 8.379, 6.793], [9.417, 9.669, 6.811], [3.383, 3.632, 1.006], [10.92, 2.061, 0.3], [5.028, 4.549, 3.047], [10.374, 10.304, 1.431], [6.209, 10.547, 6.172], [7.594, 5.499, 2.989], [9.481, 0.18, 4.169], [6.809, 9.407, 3.36], [4.451, 8.189, 2.284], [3.775, 5.708, 6.573], [10.666, 3.608, 5.465], [1.196, 9.886, 3.848], [2.696, 1.403, 9.365], [1.5, 7.251, 2.598], [3.614, 0.318, 6.809], [5.449, 8.706, 10.891], [0.317, 2.409, 3.089], [7.707, 3.634, 5.008], [6.542, 9.026, 8.36], [0.059, 4.159, 8.776], [8.605, 4.208, 7.888], [10.907, 0.881, 8.458], [0.869, 4.578, 0.49], [0.789, 1.165, 5.613], [0.74, 9.686, 10.072], [2.147, 4.723, 3.761], [8.85, 4.691, 0.496], [5.715, 6.847, 4.291], [3.127, 7.513, 4.708], [10.341, 5.178, 2.686], [7.223, 7.827, 6.021], [9.697, 7.905, 2.995], [6.23, 0.533, 8.756], [5.926, 2.911, 0.81], [3.596, 9.476, 9.282], [7.362, 7.424, 1.2], [2.985, 4.304, 9.402], [8.245, 1.623, 6.96], [4.4, 6.031, 0.655], [7.781, 6.877, 9.065], [8.682, 2.581, 2.514], [9.929, 7.262, 0.152], [5.722, 3.51, 8.681], [1.233, 9.08, 6.816], [5.089, 6.339, 9.106], [1.08, 6.271, 5.974], [8.909, 9.8, 9.339], [9.438, 6.246, 5.397], [7.432, 10.362, 0.897], [2.12, 7.04, 0.088], [5.203, 2.832, 6.117], [2.299, 3.073, 6.591], [2.372, 1.3, 1.209], [2.244, 9.651, 1.468], [8.555, 1.647, 10.018]], "Sn": [[7.835, 10.614, 7.616], [10.224, 3.497, 1.528], [2.583, 7.475, 6.644], [3.9, 7.578, 10.143], [5.642, 9.714, 1.709], [1.513, 2.952, 4.72], [5.725, 8.83, 5.016], [6.3, 7.066, 7.706], [4.863, 10.191, 7.904], [9.015, 6.415, 1.755], [4.125, 2.084, 2.034], [6.953, 3.337, 6.972], [7.551, 5.983, 4.982], [2.789, 8.821, 3.259]]}}, "structure_relaxed_by_dft": {"cubic_cell_side_angstrom": 10.939, "positions_angstrom": {"In": [[0.892, 0.495, 2.492], [7.537, 8.535, 10.33], [10.721, 8.821, 8.346], [10.907, 10.205, 5.47], [0.205, 6.512, 4.1], [9.198, 5.529, 9.596], [6.806, 3.387, 2.906], [10.102, 0.246, 10.435], [4.928, 4.359, 10.441], [1.341, 5.726, 9.507], [6.672, 1.264, 10.673], [1.83, 2.838, 10.584], [9.684, 2.481, 8.392], [4.641, 1.057, 5.085], [5.748, 6.472, 2.177], [0.582, 8.402, 0.896], [2.402, 5.443, 1.693], [3.916, 3.875, 7.549], [9.326, 2.236, 4.57], [10.481, 5.169, 6.859], [1.811, 1.139, 7.454], [8.753, 9.821, 2.705], [3.978, 5.435, 4.61], [2.71, 10.72, 10.653]], "O": [[6.498, 5.348, 6.612], [10.606, 6.706, 8.468], [4.785, 0.408, 0.841], [3.049, 1.885, 3.838], [4.28, 10.029, 4.145], [5.664, 1.618, 3.262], [2.49, 7.192, 8.578], [4.58, 8.37, 6.788], [9.412, 9.642, 6.785], [3.377, 3.615, 0.995], [10.885, 2.056, 0.304], [5.002, 4.543, 3.043], [10.366, 10.29, 1.431], [6.223, 10.539, 6.152], [7.577, 5.493, 2.976], [9.479, 0.186, 4.157], [6.802, 9.427, 3.352], [4.468, 8.202, 2.285], [3.758, 5.702, 6.587], [10.645, 3.556, 5.528], [1.173, 9.84, 3.826], [2.704, 1.412, 9.347], [1.511, 7.238, 2.597], [3.624, 0.32, 6.804], [5.452, 8.696, 10.87], [0.31, 2.426, 3.098], [7.677, 3.65, 5.002], [6.556, 9.022, 8.352], [0.068, 4.142, 8.78], [8.594, 4.204, 7.874], [10.907, 0.857, 8.433], [0.859, 4.574, 0.506], [0.829, 1.131, 5.581], [0.749, 9.68, 10.064], [2.132, 4.709, 3.775], [8.832, 4.683, 0.506], [5.707, 6.842, 4.293], [3.126, 7.492, 4.7], [10.33, 5.182, 2.697], [7.235, 7.811, 6.012], [9.68, 7.902, 3.006], [6.233, 0.547, 8.724], [5.948, 2.935, 0.803], [3.602, 9.474, 9.268], [7.358, 7.444, 1.21], [2.978, 4.31, 9.401], [8.247, 1.619, 6.905], [4.394, 6.032, 0.662], [7.758, 6.85, 9.075], [8.671, 2.579, 2.526], [9.919, 7.257, 0.153], [5.724, 3.484, 8.688], [1.258, 9.105, 6.82], [5.077, 6.341, 9.096], [1.061, 6.309, 5.976], [8.917, 9.784, 9.319], [9.424, 6.205, 5.377], [7.441, 10.379, 0.873], [2.114, 7.035, 0.094], [5.187, 2.83, 6.108], [2.29, 3.061, 6.6], [2.34, 1.293, 1.211], [2.27, 9.628, 1.458], [8.55, 1.631, 9.937]], "Sn": [[7.844, 10.603, 7.597], [10.215, 3.498, 1.544], [2.589, 7.485, 6.64], [3.89, 7.578, 10.137], [5.653, 9.722, 1.68], [1.506, 2.944, 4.734], [5.735, 8.825, 5.006], [6.296, 7.063, 7.701], [4.872, 10.181, 7.894], [9.002, 6.412, 1.758], [4.098, 2.074, 2.039], [6.937, 3.328, 6.97], [7.533, 5.952, 4.981], [2.797, 8.811, 3.257]]}}, "run_times": ["r²SCAN response to a field in our DFT code, 4 runs (97 to 102 atoms): 27 to 32 s each on one H100."]}